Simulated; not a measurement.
{"formula": "PtSbTe", "space_group": "Pmn2_1", "property": "Bader charges", "method": {"name": "r²SCAN+rVV10, with Bader's analysis of the density", "program": "our DFT code", "known_error": "In our tests on over 100 crystals, our DFT code's and VASP's mean charges of an element differed by 0.01 e in the median, and by about 0.3 e at most, in perchlorates, where our DFT code's match a calculation with all the electrons."}, "notes": ["A Bader charge is not an oxidation state: in a salt it's usually smaller, and in an alloy it also counts how the atoms share the space.", "Our own script averages the atoms' charges, and gives any maximum of the density on a bond between two like atoms of a non-metal or metalloid to those atoms.", "Electrons between the atoms, as in an electride, count as an atom's unless the density has a maximum there.", "The values leave out spin–orbit coupling."], "caution": "The crystal's structure or ground state is in some doubt; see the notes after the results.", "values": {"mean_charges_e": {"Pt": -0.68, "Sb": 0.63, "Te": 0.05}, "mean_basin_volumes_Å3": {"Pt": 22.6, "Sb": 23.8, "Te": 27.9}}, "structure": {"cell": {"a": 4.159, "b": 5.464, "c": 6.536}, "sites": [["Pt", "2a", 0, 0.2373, 0], ["Sb", "2a", 0, 0.0308, 0.3692], ["Te", "2a", 0, 0.4639, 0.6297]], "relaxed_in": "r²SCAN+rVV10", "starting_structure": "a calculated one from the Alexandria database"}, "ground_state": {"method": "r²SCAN+rVV10", "program": "our DFT code", "energy_above_hull_meV_per_atom": 70, "magnetic_order": "none"}, "notes_on_the_results": {"notes": ["The remaining notes are on the crystal's structure and ground state.", "Another structure of this formula, one from the Materials Project in space group P2_13, lies 21 meV per atom below the crystal."]}, "run_times": {"this_property": ["Our DFT code, r²SCAN+rVV10 single point with Bader charges (6 atoms, 588 k-points): 31 s on 4 vCPUs (AMD EPYC)."]}}